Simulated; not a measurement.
{"property": "capture of carriers at a defect's level", "host": "4H-SiC", "formula": "SiC", "space_group": "P6_3mc", "defect": "F on a site of C next to Ti on a site of Si", "symbol": "F_C–Ti_Si", "level": "(+2/+1)", "lies_on": "the hexagonal site of C and the quasi-cubic site of Si", "series": ["Capture at the levels of F_C–Ti_Si in 4H-SiC", "Capture at the (+2/+1) level of F_C in 4H-SiC, alone and with a neighbouring defect", "Capture at the (+2/+1) level of Ti_Si in 4H-SiC, alone and with a neighbouring defect"], "method": "Every value is calculated by DFT, and not measured, in our plane-wave PAW DFT code. Each is under its method's name: the screened hybrid HSE06; DD-r²SCAN, which is r²SCAN with a share of 1/ε∞ = 0.151 of unscreened exact exchange; the middle-range hybrid HISS; or plain r²SCAN, whose gap is too narrow. The cell has 160 sites, on r²SCAN's lattice, with a shifted 2×2×2 k-mesh and smooth cutoffs centred on 510 eV (HSE06 and HISS) and 570 eV (DD-r²SCAN and r²SCAN). Each charge's start came from a search of many sites, shapes and spins in r²SCAN and HSE06, on an earlier build. HSE06 relaxed those starts. To find two states that a downhill path joins, one charge's structure is then given the other charge and relaxed. Each method relaxed both states at those spins, and followed each along the line through the minima, with closed shells kept unpolarised. Lower electronic states were searched for at both minima's structures, and not at the other points. The points take a looser SCF tolerance than the default, which moved a test's energy by under 0.2 meV. Where the carrier leaves its orbital on the defect, the difference of the two curves is extended as a straight line. Levels have Kumagai and Oba's correction (Phys. Rev. B 89, 195205), and count from that method's own band edges. The ions beyond the cell are added, as a second vibration that a point charge displaces, to the relaxation energies, Huang–Rhys factors, light, barriers and cross-sections. Cross-sections follow Alkauskas, Yan and Van de Walle (Phys. Rev. B 90, 075202), on each method's anharmonic curves. All take HSE06's electron–phonon coupling with the bands within 26 meV of the edge, uncorrected for the cell's charge, and a point charge's Sommerfeld factor at HSE06's harmonic mean mass. That analysis is by our own code. There is no spin–orbit coupling, dispersion term, vibrational entropy or narrowing of the gap by vibrations.", "lab_check": {"result": "This kind missed most of the marks that were set before it was compared with measurements. Only its levels passed. The figures are HSE06's, mostly for Si, Ge and GaN, and no gate oxide or silicon nitride was checked.", "levels": "Passed in HSE06 and DD-r²SCAN, and missed in the other two. 55 of 57 were found, and missed by 0.13 eV on average (10% of the gap), and by up to 0.67. DD-r²SCAN's missed by 0.13, HISS's by 0.18 and r²SCAN's by 0.28. Differences within a host missed by 0.14 eV, which is 90% of their mean size, though those over 0.2 eV had the right sign in 93% of pairs. The only three in oxides (Ga₂O₃ and ZnO) were all about 0.4 eV too shallow (34 to 71% of their depth). HSE06's gaps of GaN and AlN are 8% too narrow, and the other hybrids' 5 to 16% too wide. Oxides' gaps may be further off.", "relaxation_energies": "Missed. 20 were too large by 0.17 eV on average (53% of the measured mean), as an offset and not a factor, and the other hybrids' were larger still. In GaN about 0.07 eV of that comes from how the measured ones are defined. Changes within a host were good to 28%, and those over 0.1 eV had the right sign in 96% of pairs. Ten phonon energies were 37% too low, largely as they leave out the ions beyond the cell.", "light": "Missed. All 16 energies were too low, by 0.45 eV on average (17%; DD-r²SCAN's missed by 12% and HISS's by 11%) and by up to 1.3 in ZnO, though changes over 0.2 eV within a host all had the right sign. Ten widths in GaN were within 11% on average, but their order was unreliable.", "cross_sections": "Missed badly. 30 of 44 got a value. The 16 that release under three times their relaxation energy were off by a median factor of 10, and by up to 10⁵. The other 14 were off by a median factor of about 6,000, and by up to 10¹⁰ or more, nearly all too low, as were all 7 at attractive centres.", "barriers": "Missed. The cross-sections' own had a value for only 11, which missed by 0.02 eV on average, or as much as their size. Of the 16 classical barriers on the curves, 8 were under 0.1 eV, and the rest were 0.12 to 2.3 eV. So a high barrier or a small cross-section here doesn't show that the real capture is slow."}, "known_error": "A random sample, of 69 levels of 25 defects, was repeated in HSE06 in a cell about twice as large, at one k-point. In gaps over 2 eV the levels moved by 0.3% of the gap on average, the relaxation energies by 1.5% of their mean and the barriers by 5% of theirs. In narrower gaps those were 1.3%, 7% and 27%, the last mostly in a few cases. Cross-sections typically moved under twofold, but at worst by over 10⁵ (in Ge). By the later, fuller set of those repeats, about one in nine distances between the minima, and one in seven Huang–Rhys factors, moved by 10% or more. Searching 26 crossings in all coordinates changed their barriers by about 20% of their mean, and lowered 5 by over 0.1 eV. In a small cell, VASP's HSE06 repeated 172 sums of the two relaxation energies to 0.3% of their mean in the wider gaps, and to 0.5% in the narrower. In one more it ended in another electronic state, and was 55% higher. A barrier that rests on an extended curve is rough. Searching 61 defects again, with three times the random moves, found a lower state at 7 of their 183 stable charges (4%).", "definitions": "Q is the mass-weighted distance along the straight line from the higher charge's minimum (x = 0) to the lower's (x = 1). A charge's relaxation energy is its energy at the other's structure above its own minimum. Its phonon energy is from the cell's curvature along Q about that minimum, and its Huang–Rhys factor counts the phonons in its relaxation. A barrier on the curves is the least classical energy at which the two states meet, with the carrier at its band's edge. Tunnelling or a crossing off the line can make a real activation energy far lower, and a repulsive centre's field adds to it. Marcus's is (released − λ)²/4λ, for the mean relaxation energy λ, where the two are within twofold. A capture is inverted if it releases more than the final charge's relaxation energy. Light's energies are vertical ones, between the level and that band's edge. They're given where they lie in the gap and both charges keep the carrier on the defect, and don't show that it glows. A width is at half height, for a Gaussian. It takes one vibration along the line for all those in the cell, and so is narrower than they would give wherever soft and stiff ones both take part. A cross-section is for direct capture by many phonons alone, into one final structure, and is the coefficient over √(3kT/m), with the density-of-states mass. It leaves out capture through excited or hydrogen-like states, other vibrations, Auger capture and light, so a real one can be far larger. The carrier is taken to be in its band, though many oxides trap holes by themselves. A host's atom between the sites, with an empty site beside it, has sometimes just swung aside by about 1 Å, with its bonds whole. A small v is a vacancy.", "notes_with_values_in_HSE06_unless_they_name_another_method": ["Some of these results are doubtful; see the notes after them."], "band_gap_eV": {"HSE06": 3.14, "DD-r²SCAN": 3.5, "HISS": 3.68, "r²SCAN": 2.61}, "level_above_valence_band_eV": {"HSE06": 1.05, "DD-r²SCAN": 1.2, "HISS": 1.61, "r²SCAN": 0.7}, "distance_between_the_minima_u½Å": {"HSE06": 1.73, "DD-r²SCAN": 1.67, "HISS": 3.81, "r²SCAN": 1.67}, "longest_move_of_an_atom_Å": {"HSE06": 0.23, "DD-r²SCAN": 0.21, "HISS": 0.59, "r²SCAN": 0.22}, "part_of_each_relaxation_energy_from_ions_beyond_the_cell_eV": 0.09, "states": [{"charge": 2, "net_spin_μB": 1, "structure_in_HSE06": "One F lies 0.58 Å from a 4-fold site of C, with 2 Si at 1.91 to 1.92 Å and 1 Ti at 2.10 Å. One Ti lies on a 4-fold site of Si, with 3 C at 1.96 to 2.10 Å and 1 F at 2.10 Å. Those two atoms are 2.10 Å apart.", "relaxation_energy_eV": {"HSE06": 0.69, "DD-r²SCAN": 0.69, "HISS": 0.98, "r²SCAN": 0.64}, "phonon_energy_meV": {"HSE06": 37, "DD-r²SCAN": 39, "HISS": 35, "r²SCAN": 37}, "Huang_Rhys_factor": {"HSE06": 17.0, "DD-r²SCAN": 16.0, "HISS": 27.0, "r²SCAN": 15.0}}, {"charge": 1, "net_spin_μB": 0, "structure_in_HSE06": "One F lies 0.79 Å from a 4-fold site of C, with 2 Si at 1.84 to 1.85 Å and 1 Ti at 2.14 Å. One Ti lies 0.36 Å from a 4-fold site of Si, with 3 C at 1.97 to 2.18 Å and 1 F at 2.14 Å. Those two atoms are 2.14 Å apart.", "relaxation_energy_eV": {"HSE06": 0.68, "DD-r²SCAN": 0.68, "HISS": 1.79, "r²SCAN": 0.62}, "phonon_energy_meV": {"HSE06": 46, "DD-r²SCAN": 47, "HISS": 45, "r²SCAN": 45}, "Huang_Rhys_factor": {"HSE06": 14.0, "DD-r²SCAN": 13.0, "HISS": 39.0, "r²SCAN": 13.0}}], "electron_capture": {"reaction": "F_C–Ti_Si(+2) + e⁻ → F_C–Ti_Si(+1)", "centre": "attractive", "energy_released_eV": {"HSE06": 2.1, "DD-r²SCAN": 2.3, "HISS": 2.08, "r²SCAN": 1.91}, "barrier_rests_on_an_extended_curve_in": "DD-r²SCAN", "barrier_on_the_curves_eV": {"HSE06": "not found, as the level stops moving", "DD-r²SCAN": "1.1 to 1.6, by where the extension begins", "HISS": 0.06, "r²SCAN": "not found, as the level stops moving"}, "Marcus's_barrier_eV": {"HSE06": 0.72, "DD-r²SCAN": 0.95, "HISS": 0.08, "r²SCAN": 0.65}, "emitted_light_eV": {"HSE06": 1.41, "DD-r²SCAN": 1.62, "HISS": 0.28, "r²SCAN": 1.28}, "its_width_at_0_K_eV": {"HSE06": 0.41, "DD-r²SCAN": 0.42, "r²SCAN": 0.39}, "absorbed_light_that_frees_the_carrier_eV": {"HSE06": 2.79, "DD-r²SCAN": 2.99, "HISS": 3.06, "r²SCAN": 2.54}, "no_cross_section": "The curves give none."}, "hole_capture": {"reaction": "F_C–Ti_Si(+1) + h⁺ → F_C–Ti_Si(+2)", "centre": "repulsive", "energy_released_eV": {"HSE06": 1.05, "DD-r²SCAN": 1.2, "HISS": 1.61, "r²SCAN": 0.7}, "barrier_on_the_curves_eV": {"HSE06": 0.05, "r²SCAN": 0.0}, "Marcus's_barrier_eV": {"HSE06": 0.05, "DD-r²SCAN": 0.1, "HISS": 0.01, "r²SCAN": 0.0}, "emitted_light_eV": {"HSE06": 0.35, "DD-r²SCAN": 0.51, "HISS": 0.62, "r²SCAN": 0.06}, "its_width_at_0_K_eV": {"HISS": 0.43}, "absorbed_light_that_frees_the_carrier_eV": {"HSE06": 1.73, "DD-r²SCAN": 1.88, "HISS": 3.4, "r²SCAN": 1.32}, "direct_multiphonon_cross_section_at_300_K_cm²": {"HSE06": 1.3e-19, "DD-r²SCAN": 4e-20, "r²SCAN": 3.7e-19}, "its_range_among_the_hybrids_in_decades": 0.5, "in_HSE06": {"coupling_eV_per_u½Å": 0.0037, "coupling_taken_at": "F_C–Ti_Si(+2)", "Sommerfeld_factor_at_300_K": 0.0028, "coefficient_at_300_K_cm³_per_s": 1.2e-12, "cross_section_cm²": {"150 K": 1.9e-20, "450 K": 3.4e-19}, "its_activation_energy_near_300_K_eV": 0.07}}, "agreement_between_methods": {"the_level_lies": {"in the gap's lower half": "HSE06, DD-r²SCAN, HISS and r²SCAN"}, "the_electron's_capture_is": {"inverted": "HSE06, DD-r²SCAN, HISS and r²SCAN"}, "the_hole's_capture_is": {"inverted": "HSE06, DD-r²SCAN, HISS and r²SCAN"}, "range_of_λ_among_the_hybrids_as_percent_of_its_mean": 77}, "atoms_in_HSE06": {"orbital_that_takes_the_carrier": "By Löwdin's projections at x = 0.5 and one k-point, which can make like atoms differ, it has 36% on Si3 (mostly p), 29% on Ti1 (mostly d) and 6% on C4 (mostly p), and 6% on the half of the atoms that is furthest from the defect.", "bonds_and_near_distances_that_change_most_Å_from_+2_to_+1": ["Ti1–Si3 3.03 → 2.73", "C3–Ti1 2.102 → 2.184", "Si1–F1 1.910 → 1.845", "Si3–C5 1.845 → 1.910", "Si3–C6 1.844 → 1.909", "Si2–F1 1.916 → 1.853", "Si4–C4 1.914 → 1.863"], "columns": "atom | place at x = 0, in Å from the defect's middle | move to x = 1, in Å | moments at x = 0 and 1, in μB | Bader charges likewise", "nearest_atoms": ["F1 | 0.91 0.52 0.03 | 0.05 0.03 0.22 | 0.07 0.00 | -0.96 -0.98", "Ti1 | -0.91 -0.52 -0.03 | 0.05 0.03 -0.10 | 0.33 0.00 | 1.82 1.78", "Si1 | 2.37 -0.66 0.36 | -0.01 0.01 0.01 | 0.01 0.00 | 2.90 2.91", "Si2 | 0.61 2.39 0.35 | 0.00 -0.02 0.01 | 0.01 0.00 | 2.89 2.90", "C1 | -0.98 -2.44 -0.45 | 0.01 0.00 -0.02 | 0.00 0.00 | -2.57 -2.59", "C2 | -2.60 0.37 -0.45 | 0.00 0.01 -0.02 | 0.00 0.00 | -2.57 -2.59", "C3 | -0.95 -0.55 2.08 | 0.02 0.01 -0.01 | 0.01 0.00 | -2.61 -2.64", "Si3 | 0.51 0.30 -2.57 | -0.05 -0.03 0.19 | 0.26 0.00 | 2.36 1.85", "C4 | -1.04 -0.60 -2.96 | -0.02 -0.01 -0.05 | 0.07 0.00 | -2.86 -2.88", "C5 | 2.10 -0.56 -2.93 | -0.02 0.00 0.00 | 0.02 0.00 | -2.85 -2.85", "C6 | 0.56 2.11 -2.93 | -0.01 -0.01 -0.01 | 0.03 0.00 | -2.85 -2.85", "Si4 | -1.00 -0.57 -4.87 | -0.01 0.00 0.01 | 0.03 0.00 | 2.86 2.88"]}, "curves_in_HSE06": {"columns": "x | Q in u½Å | the cell's energy in eV above its own minimum, of F_C–Ti_Si(+2) | of F_C–Ti_Si(+1). Brackets mark a point that the curve leaves out, as one charge's electrons are changing their state there or before it, and a dash one that wasn't obtained.", "points": ["-2.69 | -4.66 | (2.288) | –", "-2.19 | -3.79 | 1.607 | (2.994)", "-1.30 | -2.26 | 0.515 | 2.016", "-0.51 | -0.88 | 0.103 | 1.152", "0.00 | 0.00 | 0.000 | 0.592", "0.25 | 0.43 | 0.033 | 0.356", "0.50 | 0.87 | 0.138 | 0.168", "0.75 | 1.30 | 0.325 | 0.044", "1.00 | 1.73 | 0.602 | 0.000", "1.45 | 2.51 | 1.333 | 0.164", "1.85 | 3.20 | (2.226) | 0.623", "2.24 | 3.89 | (3.038) | 1.421", "2.64 | 4.58 | – | 2.623"]}, "host_crystal": {"primitive_cell_Å": ["3.0779 0.0000 0.0000", "-1.5390 2.6655 0.0000", "0.0000 0.0000 10.0772"], "supercell_matrix": [[0, 4, 0], [2, -1, -1], [-5, -2, 0]], "nearest_image_Å": 12.3, "means_over_directions_in_r²SCAN": {"optical_permittivity": 6.64, "static_permittivity": 10.0, "mean_longitudinal_optical_phonon_meV": 121}, "masses_of_one_band_and_valley_in_HSE06": {"electron": {"density_of_states": 0.35, "harmonic_mean": 0.34}, "hole": {"density_of_states": 1.6, "harmonic_mean": 0.68}}}, "notes_on_the_results": {"notes_with_values_in_HSE06_unless_they_name_another_method": ["F_C–Ti_Si(+2) is never the lowest charge (a negative U), by at least 0.01 eV: +3 and +1 are equal at 1.05 eV from the valence band's edge.", "At the other charge's structure F_C–Ti_Si(+1) has a lower electronic state than the one whose values are given: by 0.08 eV in HSE06 (net spin 0 μB), 0.11 eV in DD-r²SCAN (net spin 0 μB) and 0.92 eV in HISS (net spin 0 μB).", "In HSE06 and r²SCAN the level stops moving along the line before it reaches the conduction band. An excited state, which an extended curve may follow, or other motions could still take it there, so this doesn't show that electrons are captured slowly.", "In HISS an atom ended over 0.25 Å from its start, so the values are for another structure than HSE06's."]}, "run_times": ["HSE06 relaxation and search for lower electronic states in our DFT code, 3 runs (160 atoms): 33 to 37 s each on one H100.", "HSE06 in our DFT code: both charges' relaxations, the points of both curves, and the searches for lower electronic states (160 atoms): 274 s on one H100.", "HSE06 relaxation of the perfect supercell, and band edges in the primitive cell, in our DFT code (160 atoms): 17 s on one H200.", "HSE06 electron–phonon couplings with the band edges in our DFT code (160 atoms): 156 s on one H100.", "DD-r²SCAN in our DFT code: both charges' relaxations, the points of both curves, and the searches for lower electronic states (160 atoms): 382 s on one H100.", "DD-r²SCAN relaxation of the perfect supercell, and band edges in the primitive cell, in our DFT code (160 atoms): 17 s on one H200.", "HISS in our DFT code: both charges' relaxations, the points of both curves, and the searches for lower electronic states (160 atoms): 462 s on one H100.", "HISS relaxation of the perfect supercell, and band edges in the primitive cell, in our DFT code (160 atoms): 24 s on one H200.", "r²SCAN in our DFT code: both charges' relaxations, the points of both curves, and the searches for lower electronic states (160 atoms): 1,882 s on 32 vCPUs (AMD EPYC 9755).", "r²SCAN relaxation of the perfect supercell, and band edges in the primitive cell, in our DFT code (160 atoms): 28 s on 32 vCPUs (AMD EPYC)."]}